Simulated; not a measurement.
{"formula": "Sr2InSbO6", "space_group": "P2_1/c", "property": "Seebeck coefficient against doping and temperature", "of": {"carriers": "electrons"}, "method": {"name": "Boltzmann equation at a constant relaxation time, on HSE06's bands with spin–orbit coupling, as our own script fitted them to its levels and r²SCAN's", "program": "The DFT code and BoltzTraP2 26.3.1", "known_error": "In our only tests with gaps over 1 eV in r²SCAN, on three oxides and TiCoSb, whose gaps reach 2.2 eV, it fell short of all 14 measured coefficients, typically by a third. Our checks add no k-points between the lines that a note describes, so a value can occasionally be off by several times what they show, above all where many bands cross near an edge, as in a supercell."}, "notes": ["Each mass is that of one parabolic band with as many electrons and the same conductivity or Seebeck coefficient.", "The values without an axis are for grains of all orientations side by side. In so low a symmetry the axes are the conductivity's principal ones, which are found anew at each doping and temperature.", "While one sign of carrier conducts, the coefficient depends on how the relaxation time changes with energy, and not on its length. The second set of values has scattering in proportion to the density of states, which in doped crystals missed measurements by more, nearly always falling short, and sometimes had the wrong sign.", "The highest power factor is sought among the dopings of 10¹⁷ to 10²¹ per cm³ that give the coefficient the carriers' own sign, and leave the Fermi level within 0.5 eV of the gap.", "Doping only moves the Fermi level in the static crystal's bands, which is crude at 10²¹ per cm³. Phonon drag and polarons are left out, and whether the crystal can be so doped or so heated isn't calculated.", "The remaining notes are on the crystal's structure and ground state.", "The gap in r²SCAN is typically 20 to 30% too narrow, by our tests."], "caution": "The crystal's structure or ground state is in some doubt; see the notes after the results.", "structure": {"cell": {"a": 5.736, "b": 5.754, "c": 9.925, "beta": 125.2}, "sites": [["Sr", "4e", 0.2563, 0.0298, 0.75], ["In", "2a", 0, 0, 0], ["Sb", "2d", 0.5, 0, 0.5], ["O", "4e", 0.1901, 0.016, 0.2604], ["O", "4e", 0.2628, 0.7064, 0.0362], ["O", "4e", 0.3338, 0.2258, 0.038]], "relaxed_in": "r²SCAN", "starting_structure": "a calculated one from the Materials Project"}, "values": {"net_doping_per_cm3": [1e+18, 1e+19, 1e+20, 1e+21], "seebeck_coefficient_microvolt_per_K": {"300 K": [-357, -172, -49, null], "600 K": [-448, -254, -94, null], "900 K": [-501, -306, -130, null]}, "seebeck_coefficient_with_scattering_by_density_of_states_microvolt_per_K": {"300 K": [-313, null, -31, null], "600 K": [-401, -210, -63, null], "900 K": [-453, -259, -92, null]}, "seebeck_coefficient_by_axis_microvolt_per_K": {"best conducting": {"300 K": [-357, -172, -49, null], "600 K": [-447, -254, -93, null], "900 K": [-501, -305, -130, null]}, "second": {"300 K": [-357, null, null, null], "600 K": [null, null, null, null], "900 K": [null, null, -130, null]}, "third": {"300 K": [null, null, null, null], "600 K": [null, null, null, null], "900 K": [null, null, null, null]}}, "conductivity_over_relaxation_time_1e18_per_ohm_m_s": {"300 K": [0.08, null, null, null], "600 K": [0.078, null, 7.5, null], "900 K": [0.076, 0.76, 7.4, null]}, "conductivity_over_relaxation_time_by_axis_1e18_per_ohm_m_s": {"best conducting": {"300 K": [0.087, 0.86, 8.1, null], "600 K": [0.085, 0.84, 8.1, null], "900 K": [0.083, 0.82, 8.0, null]}, "second": {"300 K": [0.079, 0.78, null, null], "600 K": [null, null, null, null], "900 K": [null, null, 7.2, null]}, "third": {"300 K": [0.074, null, null, null], "600 K": [null, null, null, null], "900 K": [null, null, null, null]}}, "fermi_level_above_the_conduction_band_bottom_eV": {"300 K": [-0.04, 0.03, 0.22, null], "600 K": [-0.14, -0.01, 0.21, null], "900 K": [-0.26, -0.07, 0.19, null]}, "conductivity_mass_in_electron_masses": {"300 K": [0.35, null, null, null], "600 K": [0.36, null, 0.38, null], "900 K": [0.37, 0.37, 0.38, null]}, "seebeck_mass_in_electron_masses": {"300 K": [0.35, 0.35, 0.36, null], "600 K": [0.35, 0.35, 0.36, null], "900 K": [0.35, 0.36, 0.36, null]}, "highest_power_factor_over_relaxation_time_1e10_W_per_m_K2_s": {"300 K": null, "600 K": null, "900 K": 13}, "doping_at_that_power_factor_per_cm3": {"300 K": null, "600 K": null, "900 K": 1e+20}, "seebeck_coefficient_at_that_power_factor_microvolt_per_K": {"300 K": null, "600 K": null, "900 K": -133}, "gap_of_these_bands_eV": 3.56}, "ground_state": {"method": "r²SCAN", "program": "dft", "energy_above_hull_meV_per_atom": 0, "magnetic_order": "none"}, "notes_on_the_results": {"notes": ["The bands are r²SCAN's, corrected by a fit to HSE06's own levels at 38 k-points. Near the edges the fit misses a point that is left out of it by about 8 meV, on average.", "The bands have a gap of 3.56 eV, against a gap of 2.64 eV in r²SCAN with spin–orbit coupling.", "Within 0.3 eV of their bottom, the conduction bands have minima at Γ (one valley).", "The sums count the calculated bands' states within 1.2 eV of the band edges, with BoltzTraP2's limit on the Fermi function's argument (fd._FD_XMAX) set to 60. For the second set, our script finds the mean squared velocity at each energy in bins of 0.005 meV, on up to eight randomly shifted k-meshes.", "BoltzTraP2 interpolated the bands from 588 k-points that symmetry leaves distinct, and misses further points near the edges by about 1 meV. The crystal's lattice planes lie up to 8.1 Å apart, so each k-point near a band edge was put on a line of 12 across the zone, at right angles to those planes. As a check, the sums were repeated with lines of half as many, and with a Fourier series that is smoother from one line to the next, each time with other random shifts. That changes the given tables of Seebeck coefficients and conductivities by 5% or less, with a coefficient's size taken as at least 86 μV/K and at most 500. Any that it changes by over 5%, or doesn't give, is null, as is an axis's coefficient wherever its conductivity is. So is any mass or power factor that rests on one, or itself changes by over 10%, or whose best doping isn't settled.", "A Seebeck coefficient is also null where the Fermi level would lie over 0.5 eV beyond the gap, which wasn't calculated.", "The remaining notes are on the crystal's structure and ground state.", "Learned potentials relaxed some other structures of this formula and put them higher, and DFT didn't calculate them, so one may still be lower."]}, "run_times": {"this_property": ["r²SCAN+SOC single point with band energies, 6 runs (20 atoms, 36 k-points): from 15 s (bands at 6 k-points) to 44 s (bands at 66 k-points) on 16 vCPUs (AMD EPYC), summing to 2.9 min.", "Gaussian-process model of a hybrid's correction to the bands, 3 runs: 2 s each on 4 vCPUs (AMD EPYC), summing to 6 s.", "HSE06+SOC single point with band energies, 3 runs (20 atoms, 18 k-points, light settings): from 62 s to 72 s (both of those: bands at 9 k-points) on 32 vCPUs (AMD EPYC), summing to 3.4 min.", "r²SCAN+SOC single point with band energies, 5 runs (20 atoms, 36 k-points): from 42 s to 3.2 min (both of those: bands at 80 k-points) on 16 vCPUs (Intel Xeon), summing to 8.8 min.", "BoltzTraP2, band interpolation and Boltzmann transport, 3 runs (20 atoms, 18 bands): from 23 s to 35 s (both of those: 588 irreducible k-points) on 4 vCPUs (AMD EPYC), summing to 89 s.", "BoltzTraP2, band interpolation and search for valleys (20 atoms, 18 bands, 195 irreducible k-points): 3 s on 4 vCPUs (AMD EPYC).", "Together these used 5.0 vCPU-hours."]}}